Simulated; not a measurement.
{"formula": "BaSr2RhO6", "space_group": "P2_1/c", "property": "lattice thermal conductivity", "of": {"temperature_K": 300}, "method": {"name": "harmonic phonons by finite displacements in r²SCAN", "program": "Our DFT code for the forces and phonopy 4.13 for the interpolation, with our own scripts for the force constants and sums", "known_error": "In our tests of r²SCAN, 11 of 136 crystals with a measured structure had an imaginary mode, and in 7 crystals whose lowest mode was at 20i to 73i cm⁻¹, VASP's lay within 9 cm⁻¹ of it."}, "notes": ["Wavevectors q are in the reciprocal axes of the conventional cell.", "The remaining notes are on the crystal's structure and ground state.", "r²SCAN can choose the wrong magnetic order, or give one to a crystal that really has none."], "caution": "Some of these results are doubtful; see the notes after them.", "structure": {"cell": {"a": 5.813, "b": 6.309, "c": 10.204, "beta": 123.99}, "sites": [["Ba", "2a", 0, 0, 0], ["Sr", "4e", 0.2199, 0.0489, 0.7343], ["Rh", "2d", 0.5, 0, 0.5], ["O", "4e", 0.1902, 0.1603, 0.4662], ["O", "4e", 0.2598, 0.7493, 0.9113], ["O", "4e", 0.4069, 0.0808, 0.2926]], "relaxed_in": "r²SCAN", "starting_structure": "a calculated one from the Alexandria database"}, "values": {"conductivity_W_per_m_K": null}, "ground_state": {"method": "r²SCAN", "program": "our DFT code", "energy_above_hull_meV_per_atom": 92, "magnetic_order": "antiferromagnetic"}, "notes_on_the_results": {"notes": ["No conductivity was calculated, since the Boltzmann equation needs every phonon to be real.", "There are imaginary modes at 4 of the 8 wavevectors that were calculated. The lowest calculated mode is 82i cm⁻¹ at q = (1/2, 0, 0). It has 43% of its kinetic energy on Ba, 41% on O and 16% on Sr. O moves furthest. So the crystal would distort at 0 K, unless zero-point motion prevents it. Heat can make such a structure stable, which harmonic phonons can't show.", "The remaining notes are on the crystal's structure and ground state.", "Without a U, the gap in r²SCAN of a compound with moments on an open d shell can be several times too narrow.", "The ground state leaves out spin–orbit coupling, which is strong on Rh, and can change or remove the moments, and with them the order and any gap."]}, "run_times": {"this_property": ["Our DFT code, r²SCAN single point, 145 runs (spin-polarised): from 39 s (40 atoms, 96 k-points) to 6.3 min (80 atoms, 48 k-points) on 16 vCPUs, summing to 7.3 h.", "Our DFT code, PBEsol+U single point, 8 runs (40 atoms, spin-polarised): from 6 s (18 k-points) to 65 s (72 k-points) on 16 vCPUs, summing to 2.9 min.", "Our DFT code, PBEsol+U search for the lowest filling of the orbitals (40 atoms, 9 k-points, spin-polarised, light settings): 18 s on 4 vCPUs (Intel Xeon).", "Our DFT code, PBEsol+U relaxation (40 atoms, 32 k-points, spin-polarised, 6 steps): 99 s on 16 vCPUs (Intel Xeon).", "Our DFT code, PBEsol+U single point with band energies, 2 runs (40 atoms, 72 k-points, spin-polarised): 75 s (bands at 31 k-points) and 4.1 min (bands at 102 k-points) on 16 vCPUs (Intel Xeon).", "Our DFT code, PBEsol+U DFPT permittivity and Born charges with their ground state (40 atoms, 72 k-points, further k-points of its own for the field's response, spin-polarised): 2.8 min on 16 vCPUs (AMD EPYC).", "phonopy, phonon spectrum and thermal properties from given force constants (20 atoms): 6 s on 4 vCPUs (AMD EPYC).", "phonopy, phonon density of states from given force constants (20 atoms): 4 s on 4 vCPUs (AMD EPYC).", "Together these used 121 vCPU-hours."]}}